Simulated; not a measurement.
{"formula": "MnO", "space_group": "Fm-3m", "property": "the elastic constants, and the bulk, shear and Young's moduli", "method": {"name": "small strains, starting from the crystal as relaxed in RPBE", "program": "our DFT code", "run_in": "RPBE", "as_run": ["Our DFT code strained the relaxed crystal, in RPBE."], "in_general": "The cell is strained slightly along each independent direction, its atoms are relaxed, and the elastic constants are read from the stresses, in the ground state's own method and magnetic order. The moduli are Hill's means for a dense polycrystal at 0 K. They say how a perfect crystal gives at first, and nothing of when it yields or breaks. Our DFT code, VASP or ABINIT gives the forces and stresses, and our own scripts fit the constants to them. Outside our DFT code they also relax the atoms, and they correct VASP's stress for its cutoff."}, "notes": ["Our DFT code strained the relaxed crystal, in RPBE."], "structure": {"cell": {"a": 4.489}, "sites": [["Mn", "4a", 0, 0, 0], ["O", "4b", 0.5, 0.5, 0.5]], "relaxed_in": "RPBE", "starting_structure": "a measured one from the Crystallography Open Database"}, "values": {"bulk_modulus_in_GPa": 135, "shear_modulus_in_GPa": 41, "Young's_modulus_in_GPa": 113}, "notes_on_the_results": {"notes": ["Elastic constants in GPa (atoms relaxed under strains of about 1%, averaged over magnetic domains): C₁₁ = 166, C₁₂ = 120, C₄₄ = 61.0.", "A polycrystal, by Hill's mean: bulk modulus 135 GPa, shear modulus 41.3 GPa, Young's modulus 113 GPa, Poisson's ratio 0.36."]}, "run_times": {"this_calculation": ["Our DFT code, RPBE relaxation in a fixed cell for the elastic constants, 4 runs (4 atoms, 1,323 k-points, spin-polarised, 1 step): 4 to 6 s each on 16 vCPUs, summing to 18 s.", "Our DFT code, RPBE relaxation in a fixed cell for the elastic constants (4 atoms, 1,323 k-points, spin-polarised, 1 step): 3 s on 4 vCPUs (AMD EPYC).", "Together these used 5.0 vCPU-minutes."]}}